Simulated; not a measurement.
{"formula": "KPb2LaSe4", "space_group": "P2/m", "property": "spin–orbit splittings at the band edges", "method": {"name": "r²SCAN with spin–orbit coupling", "program": "dft", "known_error": "In our tests on 11 semiconductors with no atom heavier than tellurium, r²SCAN's split-off energies were typically 5% under the measured ones (in Carrier and Wei, arXiv:cond-mat/0403409), while its gaps are usually too narrow, and its spin splittings have had only one test against measurement (Sakano et al., arXiv:1205.3005)."}, "notes": ["The bands, and so the gap, were made self-consistent with spin–orbit coupling, with no atom moved.", "The crystal has an inversion, which with time reversal keeps every level twofold, so no band's spins are split.", "Coordinates of k are in the reciprocal axes of the conventional cell.", "The remaining notes are on the crystal's structure and ground state.", "Without spin–orbit coupling, the gap in r²SCAN+rVV10 of a compound of Pb, Bi or Po can be far wider than the real one, as it is in PbTe and Bi₂Te₃.", "With spin–orbit coupling a gap in r²SCAN+rVV10 is usually too narrow, so it needn't be nearer the real one than the gap without."], "structure": {"cell": {"a": 7.6, "b": 4.383, "c": 7.575, "beta": 108.61}, "sites": [["K", "1a", 0, 0, 0], ["Pb", "1e", 0.5, 0.5, 0], ["Pb", "1g", 0.5, 0, 0.5], ["La", "1f", 0, 0.5, 0.5], ["Se", "2m", 0.2455, 0, 0.7376], ["Se", "2n", 0.2539, 0.5, 0.2674]], "relaxed_in": "r²SCAN+rVV10", "starting_structure": "a calculated one from the Alexandria database"}, "values": {"r²SCAN_gap_without_the_coupling_eV": 1.63, "r²SCAN_gap_with_the_coupling_eV": 1.12, "valence_top_at": "zone-boundary point k = (0.5, 0, 0)", "conduction_bottom_at": "zone-boundary point k = (0.5, 0, 0)", "valence_spin_splitting_meV": 0, "valence_spin_splitting_coefficient_α_eV_Å": 0, "conduction_spin_splitting_meV": 0, "conduction_spin_splitting_coefficient_α_eV_Å": 0}, "ground_state": {"method": "r²SCAN+rVV10", "program": "dft", "energy_above_hull_meV_per_atom": 57, "magnetic_order": "none"}, "notes_on_the_results": {"notes": ["Without the coupling, the conduction edge at the zone-boundary point k = (0.5, 0, 0) has three levels within 757 meV. With it, the second pair of levels there lies 875 meV higher than the first, and the third 1.25 eV higher. The closest fit to one threefold level has a split-off energy of 877 meV. That doesn't count as a value, since levels so far apart may be unrelated, and fit by chance.", "Without the coupling, the valence edge isn't a threefold level that lies clear of the other bands, so it gets no split-off energy."]}, "run_times": {"this_property": ["r²SCAN single point, 2 runs (8 atoms): 13 s (36 k-points) and 35 s (144 k-points) on 4 vCPUs (Intel Xeon).", "r²SCAN single point with band energies, 2 runs (8 atoms, 36 k-points): 11 s (bands at 23 k-points) and 21 s (bands at 109 k-points) on 4 vCPUs (Intel Xeon).", "r²SCAN+SOC single point with band energies (8 atoms, 36 k-points, with a search for the band edges over many further k-points): 21 s on 16 vCPUs (Intel Xeon).", "Together these used 11 vCPU-minutes."]}}